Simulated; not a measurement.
{"formula": "HfAs8O18", "space_group": "C2/c", "property": "point defect", "of": {"defect": "interstitial H"}, "method": {"name": "DD-RSH-CAM supercell at one k-point, with the atoms held where r²SCAN left them after a search in PBEsol, and corrected for its size", "program": "VASP 6.6.1, with our DFT code for the band gap and the permittivities, and pydefect 0.10.1 for the correction"}, "notes": ["Charges from +1 to −1 were calculated, in a supercell of 108 atoms whose images lie 9.3 Å apart. There, at one mean-value k-point, away from Γ, VASP relaxed twelve defect structures with PBEsol, and then, with r²SCAN, the best at each charge that the defect held. A relaxation stops, often at its first step in the second functional, once it is predicted to gain under 4 meV more in the first or 8 meV in the second, and that gain is counted. One that runs out of steps may have up to 50 meV left. The size correction (after Kumagai and Oba) uses a static permittivity of 8.6 to 10.4 by axis.", "VASP then ran DD-RSH-CAM on four of the defect's structures and on the perfect cell, with the atoms held. Those are the states that were stable in r²SCAN or might become so, and the hybrid hasn't tested any other charge. The valence-band top is the perfect cell's highest level, moved by r²SCAN's step from its k-point to the true top, and the gap of 6.8 eV is DD-RSH-CAM's by our DFT code. These values leave out spin–orbit coupling, which hardly changes the ground state's gap. DD-RSH-CAM's share of exact exchange falls from 100% at short range to 28% at long range, which is the inverse of the crystal's electronic permittivity, and is half way between at 0.4 Å. Where a band edge is made of d levels whose shell isn't full, DD-RSH-CAM's gap can be far too wide: by 1 to 3 eV in the monoxides from MnO to NiO (Liu et al., 2020, J. Phys.: Condens. Matter 32, 015502). In our tests it is 0.7 eV too wide in TiO₂, whose shell is empty, and in LiCoO₂, whose cobalt has no moment, it is 6.5 eV where HSE06 gives 4.2.", "Only its likeliest places were calculated, so a lower one may have been missed. Only the nearest neighbours are listed, so longer bonds may be left out.", "The remaining notes are on the crystal's structure and ground state.", "The gap in r²SCAN is typically 20 to 30% too narrow, by our tests."], "caution": "Some of these results are doubtful; see the notes after them.", "structure": {"cell": {"a": 17.928, "b": 4.88, "c": 17.132, "beta": 98.29}, "sites": [["Hf", "4e", 0, 0.2089, 0.25], ["As", "8f", 0.0029, 0.284, 0.6007], ["As", "8f", 0.125, 0.3014, 0.4823], ["As", "8f", 0.1425, 0.2919, 0.7741], ["As", "8f", 0.1953, 0.3327, 0.1364], ["O", "8f", 0.0355, 0.0245, 0.8559], ["O", "8f", 0.0458, 0.4593, 0.1542], ["O", "8f", 0.0672, 0.1385, 0.5476], ["O", "8f", 0.0687, 0.3878, 0.9718], ["O", "8f", 0.0898, 0.4639, 0.3072], ["O", "8f", 0.0984, 0.0259, 0.7276], ["O", "8f", 0.1955, 0.4354, 0.5558], ["O", "8f", 0.2021, 0.1931, 0.8572], ["O", "8f", 0.206, 0.4108, 0.7153]], "relaxed_in": "r²SCAN", "starting_structure": "a guess, made by putting other elements into another crystal's structure, and relaxing or resizing it with learned potentials"}, "values": {"host_band_gap_eV": 6.82, "stable_charges": [1, -1], "transition_levels": [{"charges": "+1/-1", "above_valence_band_eV": 4.22, "below_conduction_band_eV": 2.6}]}, "ground_state": {"method": "r²SCAN", "program": "our DFT code", "energy_above_hull_meV_per_atom": 0, "magnetic_order": "none"}, "notes_on_the_results": {"notes": ["As the Fermi level rises through the gap, the defect's charge goes from +1 to −1. (+1/−1) lies 4.22 eV above the valence-band top and 2.60 eV below the conduction-band bottom. It takes more than one electron at once (negative U), and there the charge 0 lies 0.46 eV higher.", "Counting from the valence-band top, the study from r²SCAN's energies, in HSE06's gap of 5.1 eV, has (+1/−1) at 2.90 eV. That puts (+1/−1) 2.24 eV below HSE06's conduction-band bottom.", "At a charge of +1, it has 1 O at 0.97 Å. At a charge of −1, it has 1 O at 0.97 Å, and one O atom has moved 0.7 Å off its site.", "At a charge of −1, DD-RSH-CAM leaves a force of 1.5 eV/Å, net of any in the perfect cell, on an atom, so that state might gain up to some tenths of an eV by relaxing.", "In r²SCAN the lowest state at a charge of −1 came from the proton's own structure, and lies 0.63 eV below the best from the other starting structures. From +1 to that state the H stays bonded to O, and one As–O bond lengthens from 1.78 to 2.64 Å."], "on_the_method": {"known_error": "This sort of defect wasn't checked systematically, but donors' levels deeper than 0.1 eV were 0.4 eV from measured ones on average, and anion vacancies' 0.2 eV."}}, "run_times": {"this_property": ["Our DFT code, r²SCAN DFPT permittivity and Born charges with their ground state (54 atoms, 15 k-points, further k-points of its own for the field's response): 96 s on 16 vCPUs (Intel Xeon).", "Our DFT code, RPA@r²SCAN dielectric matrix at one q-point with its ground state (54 atoms, 3 k-points, 3,094 empty bands, 100 eV screening cutoff): 8.6 min on 16 vCPUs (Intel Xeon).", "Our DFT code, DD-RSH-CAM single point (54 atoms, 15 k-points): 5.9 min on 32 vCPUs (Intel Xeon).", "Our DFT code, DD-RSH-CAM's screened stand-in single point with band energies (54 atoms, 15 k-points, bands at 5 k-points): 11 min on 32 vCPUs (Intel Xeon).", "Our DFT code, HSE06 single point with band energies (54 atoms, 15 k-points, bands at 5 k-points): 4.8 min on 32 vCPUs (AMD EPYC).", "Our DFT code, r²SCAN single point with band energies (54 atoms, 36 k-points, bands at 4 k-points): 12 s on 16 vCPUs (AMD EPYC).", "Our DFT code, r²SCAN DFPT Γ-point phonons, permittivity and Born charges with their ground state (54 atoms, 15 k-points, further k-points of its own for the field's response): 7.5 min on 16 vCPUs (Intel Xeon).", "pydefect, finite-size charge corrections, 16 runs: 2 to 4 s each on 4 vCPUs, summing to 42 s.", "Its runs, timed or not, include those on the perfect crystal, and the semilocal search for the defect's structures."]}}